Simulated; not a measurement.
{"formula": "Na4FeO3", "space_group": "Cc", "property": "relaxed structure and formation energy", "method": {"name": "r²SCAN+U (U = 2.5 eV on Fe)", "program": "dft", "known_error": "On oxides and halides with a U in our tests, it missed measured formation enthalpies by 0.03 eV per atom and volumes by 1% on average. Its competing phases and elements may have used any of our builds. Put on one zero, their energies agreed within 0.13 meV per atom in nine of ten, but about one magnetic run in fifty ended in another state."}, "notes": ["A learned potential took the relaxation's first steps, and DFT finished it. No distortion of lower symmetry was looked for, except any that an order of spins or orbitals brings, so the crystal may be unstable against one.", "The hull is built from a list of measured and predicted phases of these elements, in the same method. Most of those were relaxed by a learned potential and then loosely by DFT, which in a few left the potential's cell as it was.", "The energies of the metals with a U, and of O₂, F₂ and Cl₂, each have a shift that is fitted to measured formation enthalpies.", "A label such as Na1 counts that element's sites, in the structure's order.", "The formation energy is relative to bcc Na, Fe's fitted energy and O₂'s fitted energy.", "Its gap is called direct or indirect in the zone of the magnetic cell, which is twice as large as the crystal's primitive cell and folds its bands.", "In our tests on oxides, the gap in r²SCAN with a U missed measured ones by 0.5 eV on average, and was about as often too wide as too narrow.", "r²SCAN+U can choose the wrong magnetic order, or give one to a crystal that really has none."], "caution": "Some of these results are doubtful; see the notes after them.", "values": {"formation_energy_eV_per_atom": -1.522, "energy_above_hull_meV_per_atom": 0, "band_gap_eV": 1.93, "gap_is_direct": false, "least_direct_gap_eV": 1.98, "density_g_per_cm3": 2.76, "volume_Å3_per_atom": 14.73, "magnetic_order": "antiferromagnetic", "kind_of_order_is_decided_in_this_method": true, "net_moment_μB_per_formula_unit": 0.0, "dimensions_of_bonding": 3, "is_polar": true, "nearest_neighbours_Å": {"Fe–O": 1.88, "Na–O": 2.2}, "neighbours": {"Na1": "4 O at 2.28 to 2.57 Å [NaO₄, with angles of 86 to 132°]", "Na2": "4 O at 2.34 to 2.54 Å [NaO₄, with angles of 86 to 135°]", "Na3": "4 O (1 at 2.30, 2 at 2.34 and 1 at 2.39 Å) [NaO₄, with angles of 80 to 137°]", "Na4": "3 O (1 at 2.20 and 2 at 2.27 Å) [NaO₃, with angles of 107 and 122°]", "Fe": "3 O (1 at 1.88, 1 at 1.89 and 1 at 1.90 Å) [FeO₃ trigonal plane]", "O1, O2 and O3": "1 Fe at 1.88 to 1.90 Å and 5 Na at 2.20 to 2.57 Å"}, "shortest_distances_of_other_pairs_Å": {"Na–Na": 2.92, "Na–Fe": 2.94}, "lowest_mixture_of_other_formulas": [{"formula": "Na5FeO4", "space_group": "Pbca", "share_of_atoms": 0.833, "formation_energy_eV_per_atom": -1.616, "structure_is_from": "the Materials Project"}, {"formula": "Na2O", "space_group": "Fm-3m", "share_of_atoms": 0.125, "formation_energy_eV_per_atom": -1.406, "structure_is_from": "the Materials Project"}, {"formula": "Fe", "share_of_atoms": 0.042}], "energy_above_that_mixture_meV_per_atom": 0}, "measured": ["Measured: density 2.75 g/cm³ (single crystal).", "Measured: formation enthalpy -1206 kJ/mol, or -1.563 eV/atom (298 K, acid solution calorimetry).", "Measured: formation enthalpy -1206 kJ/mol (298 K, acid solution calorimetry).", "Measured: volume 14.99 Å³/atom (diffraction)."], "structure": {"cell": {"a": 10.924, "b": 5.774, "c": 8.154, "beta": 113.62}, "sites": [["Na", "4a", 0, 0.1558, 0], ["Na", "4a", 0.0754, 0.2884, 0.6844], ["Na", "4a", 0.174, 0.1604, 0.4002], ["Na", "4a", 0.2698, 0.3377, 0.086], ["Fe", "4a", 0.4032, 0.148, 0.7851], ["O", "4a", 0.0673, 0.4989, 0.9254], ["O", "4a", 0.2331, 0.0105, 0.6881], ["O", "4a", 0.4468, 0.4499, 0.7367]], "relaxed_in": "r²SCAN+U (U = 2.5 eV on Fe)", "before_relaxation": {"source": "a calculated one from the Materials Project", "space_group": "Cc", "cell": {"a": 10.831, "b": 5.746, "c": 8.181, "beta": 113.97}, "sites": [["Na", "4a", 0, 0.1558, 0], ["Na", "4a", 0.0745, 0.2903, 0.6821], ["Na", "4a", 0.1765, 0.1603, 0.401], ["Na", "4a", 0.2717, 0.3342, 0.082], ["Fe", "4a", 0.4028, 0.1492, 0.7856], ["O", "4a", 0.067, 0.4993, 0.9231], ["O", "4a", 0.2335, 0.0109, 0.6876], ["O", "4a", 0.4476, 0.4474, 0.7376]]}}, "notes_on_the_results": {"notes": ["Through its 3 to 4 O, each Na shares edges with 1 to 5 Na and 0 to 1 Fe, and corners with 6 to 10 Na (Na–O–Na 84 to 176°) and 2 to 4 Fe. Through its 3 O, Fe shares an edge with 1 Na, and corners with 13 Na.", "Another structure of this formula, one from the Materials Project in space group P2_1/c, lies 2 meV per atom above the crystal, which counts as a tie, and has nearly the same volume.", "The relaxed crystal is itself among the listed phases, one from the Materials Project, and the Materials Project or the COD lists a sample in its space group.", "The lowest calculated mixture of competing phases rests on the fitted energy of Fe, with which that metal's compounds are usually off by 0.1 eV for each of its atoms, and seldom by over 0.3. Alloys and other metal-rich compounds of Fe are left out in r²SCAN+U, and one of them might lower the mixture.", "Occupations of the d shells' natural orbitals, out of 1 for each spin, with U = 2.5 eV on Fe: Fe, majority 1.00 × 2, 0.99 × 2, 0.94 and minority 0.81, 0.19, 0.16, 0.08, 0.06.", "The electrons with a U may settle in several states, and this is the lowest that a search found in this cell."]}, "run_times": {"relaxation_and_ground_state": ["r²SCAN+U single point, 7 runs (16 atoms): from 13 s (48 k-points, light settings) to 22 s (48 k-points, spin-polarised, light settings) on 4 vCPUs (AMD EPYC), summing to 2.1 min.", "r²SCAN+U single point, 14 runs (spin-polarised): from 9 s (16 atoms, 48 k-points, light settings) to 1.8 min (32 atoms, 120 k-points) on 16 vCPUs (AMD EPYC), summing to 4.8 min.", "r²SCAN+U search for the lowest filling of the orbitals, 2 runs (spin-polarised, light settings): 30 s (32 atoms, 6 k-points) and 35 s (16 atoms, 12 k-points) on 4 vCPUs (AMD EPYC).", "r²SCAN+U relaxation (16 atoms, 45 k-points, spin-polarised, 5 steps): 14 s on 16 vCPUs (AMD EPYC).", "r²SCAN+U single point with band energies, 2 runs (32 atoms, 120 k-points, spin-polarised): 1.9 min (bands at 33 k-points) and 2.5 min (bands at 90 k-points) on 16 vCPUs (AMD EPYC).", "Together these used 2.7 vCPU-hours."]}}